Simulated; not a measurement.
{"formula": "Ag2CrF8", "space_group": "P-1", "property": "electric field gradients and quadrupole couplings", "method": {"name": "r²SCAN", "program": "dft", "known_error": "In our tests on 74 crystals, none a known magnet or with a U, 83 quadrupole couplings lay typically 10% from the measured ones, but small ones can be far off, and in four salts with nearly degenerate d orbitals Fe's Mössbauer splittings were mostly 1.6 to 3 times too large."}, "notes": ["The gradients are for atoms at rest. Vzz is the tensor's principal value of largest size. A coupling is the size of eQVzz/h, for the isotope's tabulated quadrupole moment Q (Stone, IAEA, INDC(NDS)-0833, 2021). A site's number counts its element's sites in the structure's order.", "The gradients are those of the magnetic state, whose order, uneven filling of the orbitals or slight distortion can give a site a gradient or an asymmetry that the structure's symmetry forbids. Where it makes a site's atoms differ, the largest is given. An NQR line leaves out the hyperfine field of that order, which would split it.", "The remaining notes are on the crystal's structure and ground state.", "r²SCAN can choose the wrong magnetic order, or give one to a crystal that really has none."], "caution": "The crystal's structure or ground state is in some doubt; see the notes after the results.", "structure": {"cell": {"a": 4.219, "b": 5.315, "c": 6.708, "alpha": 68.28, "beta": 90.03, "gamma": 91.8}, "sites": [["Ag", "2i", 0.2291, 0.2916, 0.4131], ["Cr", "1a", 0, 0, 0], ["F", "2i", 0.2525, 0.0986, 0.7564], ["F", "2i", 0.2283, 0.7101, 0.1308], ["F", "2i", 0.2413, 0.2018, 0.1084], ["F", "2i", 0.2692, 0.7044, 0.5711]], "relaxed_in": "r²SCAN", "starting_structure": "a calculated one from the Alexandria database"}, "values": {"sites": {"Ag": {"Vzz_1e21_V_per_m2": 16.1, "asymmetry": 0.64}, "Cr": {"Vzz_1e21_V_per_m2": -7.27, "asymmetry": 0.33, "Vzz_axis": "towards a neighbouring F", "isotope": "53Cr", "quadrupole_coupling_size_MHz": 26.4, "highest_NQR_line_MHz": 13.4}, "F1": {"Vzz_1e21_V_per_m2": 14.1, "asymmetry": 0.42}, "F2": {"Vzz_1e21_V_per_m2": 10.9, "asymmetry": 0.38}, "F3": {"Vzz_1e21_V_per_m2": 10.8, "asymmetry": 0.07}, "F4": {"Vzz_1e21_V_per_m2": 21.1, "asymmetry": 0.17}}}, "ground_state": {"method": "r²SCAN", "program": "dft", "energy_above_hull_meV_per_atom": 55, "magnetic_order": "antiferromagnetic"}, "notes_on_the_results": {"notes": ["By Löwdin's projections, Cr's d orbitals hold 3.95 electrons, and dxy + dx²−y² − (dxz + dyz)/2 − dz² is −0.43, with z along the axis of Vzz. These counts move charge from anions to cations, so they compare only between sites with like neighbours, and to about 0.03 electron. A positive imbalance makes Vzz more positive, but uneven p orbitals, which aren't counted, often outweigh it.", "The remaining notes are on the crystal's structure and ground state.", "Without a U, the gap in r²SCAN of a compound with moments on an open d shell can be several times too narrow."]}, "run_times": {"this_property": ["r²SCAN single point with electric field gradients (22 atoms, 336 k-points, spin-polarised): 70 s on 16 vCPUs (AMD EPYC).", "r²SCAN single point (22 atoms, 336 k-points, spin-polarised): 1.8 min on 16 vCPUs (AMD EPYC).", "Together these used 48 vCPU-minutes."]}}